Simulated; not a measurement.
{"formula": "Zr5TiCo6", "space_group": "C2/m", "property": "magnetic moments under pressure", "method": {"name": "r²SCAN, from cells of slightly less and more volume with the shape and atoms relaxed, at 0 K", "program": "dft", "known_error": "In our tests of r²SCAN on three strongly magnetic metals, the net moment's fall with pressure was within 12% of the measured one in two of them, but three times too small in YFe₂, and in 29 crystals whose d ln m/d ln V was 1 or more, another meta-GGA found no magnetic order in half, and typically differed by a factor of two in the rest."}, "notes": ["The remaining notes are on the crystal's structure and ground state.", "r²SCAN puts the magnetic metals Cr, Fe and Co too low in energy beside many of their compounds, so one that has been made can seem unstable, most of all where that element is among its competing phases.", "r²SCAN can give a metal moments that are too large, or that the real one lacks, and can choose the wrong order."], "structure": {"cell": {"a": 14.605, "b": 4.191, "c": 6.337, "beta": 102.57}, "sites": [["Zr", "2a", 0, 0, 0], ["Zr", "4i", 0.3254, 0, 0.9119], ["Zr", "4i", 0.3295, 0, 0.415], ["Ti", "2c", 0, 0, 0.5], ["Co", "4i", 0.1392, 0, 0.3262], ["Co", "4i", 0.1395, 0, 0.8137], ["Co", "4i", 0.4999, 0, 0.2659]], "relaxed_in": "r²SCAN", "starting_structure": "a calculated one from the Alexandria database"}, "values": {"log_moment_slope_with_log_volume": 3.77, "hydrostatic_bulk_modulus_GPa": 135}, "ground_state": {"method": "r²SCAN", "program": "dft", "energy_above_hull_meV_per_atom": 70, "magnetic_order": "antiferromagnetic"}, "notes_on_the_results": {"notes": ["With 2% less and more volume (steps of 0.02 in ln V), and the shape and atoms relaxed, in the same magnetic order, the pressure changes by +2.82 and −2.59 GPa, which is a bulk modulus of 135 GPa. Each 1% of volume changes a by 0.29%, b by 0.37% and c by 0.34%, and the angles too.", "The integral of the spin density's size, which is 0.72 μB per atom, changes by −7.66% when squeezed and by +7.42% when stretched, so d ln m/d ln V is 3.77."]}, "run_times": {"this_property": ["r²SCAN relaxation in a fixed cell, 7 runs (24 atoms, 240 k-points, spin-polarised): from 1.8 min (2 steps) to 5.4 min (4 steps) on 16 vCPUs (Intel Xeon), summing to 22 min."]}}